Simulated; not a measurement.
{"property": "binding of a point defect to a dislocation", "host": "Ge", "host_structure": "diamond-cubic", "dislocation": "30° Shockley partial", "burgers_vector": "1/6⟨112⟩, 2.32 Å long", "line": "⟨110⟩", "glide_plane": "{111}", "form": "glide set, with its core atoms paired along the line", "defect": "Te in place of Ge", "series": ["Substitutes for Ge, and its vacancy, at the 30° Shockley partial in Ge, by defect", "Te in place of Ge at the dislocations of Ge, by dislocation", "Substitutional Te at the 30° Shockley partial in diamond-cubic elements, by host"], "definition": "The defect's energy in the perfect crystal less that at its best place found at the core, each over the same cell without it, so that a positive value means attraction. The defect is defined by the atoms added and removed, and may take any shape. The main value has the Fermi level at the middle of each method's own gap, and on each side the charge that HSE06 makes stable there, among those found. The cores' own bands keep their filling.", "cell": "A periodic cell of 576 atoms, 16.1 Å long along the line, has two straight dislocations of opposite sign, joined by a ribbon of intrinsic stacking fault. Each lies 19 Å from the nearest other, and the cell was strained to cancel its mean stress, except along the line. One dislocation takes the defect.", "method": "Plane-wave PAW DFT in our DFT code, at 0 K, with no vibrations or spin–orbit coupling. Every run has a cutoff of 330 eV (the middle of its fade, and below the program's default for many elements), with our DFT code's larger frozen core for Ge, and Gaussian smearing of 0.01 eV. r²SCAN relaxed the structures, at its own lattice. The values in HSE06 and a dielectric-dependent r²SCAN hybrid (5.6% exact exchange, which is 1/ε∞ in r²SCAN) are single points on those. Each supercell's energy follows our DFT code's search for lower electronic states, magnetic ones included. The reference is a perfect supercell of 576 atoms with the same length along the line. Forces are under 0.02 eV/Å, at the k-point (¼, ¼, ¼). Charged cells have Kumagai and Oba's correction, with r²SCAN's static permittivity (a mean of 17.7), and the two cells are aligned by the potential at the atoms farthest from the cores. A charge counts only where our own test finds its carriers bound to the defect, and not spread through the cell or along a core. A carrier that only a hybrid's own relaxation would trap is missed.", "search": "At the core the learned potential PET-MAD made 79 relaxations, from unlike sites and from random leaps. At each charge of the main search another learned potential relaxed 59 starts. DFT relaxed 17 structures: the lowest of those and some sites picked for their strain or bonding, and at other charges its own lowest and some with a bond opened. The perfect crystal was searched likewise, with 6 in DFT.", "known_errors": "This kind of calculation missed its small check against measurements. In Si, r²SCAN binds neutral O 44% and neutral B 90% more strongly than measured, and neutral Au 53% more weakly, though measurements average over sites. A weaker check of sites, mostly against images of nitride alloys, passed with 9 of 10: in eight cases in GaN, AlN and diamond (four from one experiment) r²SCAN puts the solute on the observed side of the core, as its size alone would, and in GaN it picks the dislocation that gathers more Al, but not the one that gathers more Mg. Binding energies in other hosts, and the charge levels, are unchecked. In 15 repeats, a cell with 1.8 times the atoms changed r²SCAN's binding by 0.025 eV (3%) on average, and by up to 0.08 eV (20%) for a charged dopant in GaAs. In 5, a longer line changed it by 0.016 eV (1%) on average. In 29 random cases, two searches from different seeds, one twice as wide and neither with exchanges of atoms, gave main values within 0.05 eV in 25. For a vacancy and an interstitial in SiC they differed by 0.6 and 0.7 eV (19 and 66%). In 6 cases the energy at some charge differed by over 0.1 eV, so the other charges and the levels are less sure. On 67 bindings in 14 semiconductors, r²SCAN in VASP differed by 0.024 eV (2%) on average, and at most by 0.18 eV (43%), for Cu in InP. That leaves out five in which VASP ended in another spin state, and those in which it gave no value. In 58 tests of r²SCAN, PBEsol and RPBE on small cells, these settings gave forces within 0.5% of those at 600 eV with the default cores.", "doubts": ["Some of these results are doubtful; see the notes after them."], "charge": {"at_the_core": 0, "in_the_perfect_crystal": 2}, "binding_energy_eV": {"r²SCAN": 0.74, "HSE06": 0.76, "dielectric-dependent r²SCAN hybrid": 0.75}, "agreement": "All find attraction. They span 0.02 eV, or 3% of their mean size.", "by_charge": {"+2": {"r²SCAN at the core": "4 Ge at 2.63–2.89 Å, 0.0 μB", "r²SCAN in the perfect crystal": "4 Ge at 2.72 Å, 0.0 μB", "binding_eV": {"r²SCAN": 0.38, "HSE06": 0.35}}, "+1": {"r²SCAN at the core": "4 Ge at 2.75–2.77 Å, 1.0 μB", "r²SCAN in the perfect crystal": "4 Ge at 2.74 Å, 1.0 μB", "binding_eV": {"r²SCAN": 0.7, "HSE06": 0.71}}, "0": {"r²SCAN at the core": "3 Ge at 2.62–2.68 Å, 0.0 μB", "r²SCAN in the perfect crystal": "4 Ge at 2.63–3.16 Å, 0.0 μB, and metastable, as freeing carriers to a band gains 0.42 eV"}, "−2": {"r²SCAN at the core": "leaves electrons in a band", "r²SCAN in the perfect crystal": "not calculated"}}, "charge_levels": {"about": "Transitions between the charges that count, in eV above the perfect crystal's valence edge, so with no shallow, hydrogen-like ones. HSE06 has only the charges that r²SCAN makes stable, or nearly so, in or near its gap, at the core or in the crystal. The core's are given only within the window in which the clean core stays neutral, as judged by the clean array's bands and by opening a bond to trap two carriers.", "r²SCAN": {"crystal's_gap": 0.34, "in_the_perfect_crystal": {"+2/+1": 0.32}, "window": [0.09, 0.23], "at_the_core": "none found", "binding_eV_with_the_Fermi_level_at_the_window's_ends": [0.57, 0.85]}, "HSE06": {"crystal's_gap": 0.77, "in_the_perfect_crystal": {"+2/+1": 0.6}, "window": [0.11, 0.61], "at_the_core": {"+2/0": 0.18}, "binding_eV_with_the_Fermi_level_at_the_window's_ends": [0.35, 1.19]}}, "by_place": {"about": "r²SCAN's binding at each unlike place that it relaxed, with the charge 0 there and in the perfect crystal. It leaves out 2 where the defect didn't hold that charge or the other dislocation changed, which may be lower.", "columns": ["x from the core's middle (Å)", "y", "the clean site's volume (% over the crystal's)", "nearest atoms", "binding (eV)"], "rows": [[0.2, 0.9, 1.7, "3 Ge at 2.62–2.68 Å", 1.48], [0.1, 0.9, 2.3, "3 Ge at 2.61–2.68 Å", 1.42], [1.9, 0.1, 8.5, "4 Ge at 2.71–2.76 Å", 1.2], [-1.7, 0.1, 8.5, "4 Ge at 2.70–2.77 Å", 1.14], [0.2, 0.9, 1.7, "4 Ge at 2.60–2.85 Å", 1.11]]}, "structures_in_r²SCAN": {"about": "Of the main states. Atoms are given in Å from the guest, with z along the line, and at the core y normal to {111}. The crystal's nearest neighbours are 2.46 Å apart. A Löwdin charge depends on its basis, and suits only a comparison of the two places.", "clean_core": {"period_ang": 8.03, "in_8.03_ang_of_line": {"rings_of_3_4_5_or_7_atoms": {"5": 3}, "atoms_without_their_four_usual_neighbours": {}}, "shortest_and_longest_bonds_ang": {"Ge–Ge": [2.41, 2.57]}, "least_and_greatest_bond_angle_deg": [90, 126]}, "at_the_core": {"ang_from_the_core's_middle": 1.0, "side": "the extra half-plane's (compressed)", "clean_site's_Voronoi_volume_percent_over_the_crystal's": 1.7, "clean_site's_neighbours": {"Ge": 4}, "electron's_potential_energy_at_the_clean_site_over_the_far_atoms'_eV": 0.11, "nearest_atoms": "3 Ge at 2.62–2.68 Å", "ang_off_its_site": 1.49, "host_atoms_that_moved_over_0.3_bonds": 0, "Lowdin_charge_e": 0.27, "moment_added_to_the_cell_muB": 0.0, "atoms": ["Te 0.00 0.00 0.00", "Ge -2.37 -1.06 -0.39", "Ge -0.08 2.54 -0.73", "Ge 2.14 -1.02 -1.24", "Ge 3.21 -0.20 0.91", "Ge 1.98 -0.99 2.94", "Ge -1.22 3.20 1.35", "Ge -3.40 -0.17 1.65", "Ge 0.12 -0.04 -3.89", "Ge -0.07 0.03 3.96", "Ge -1.92 -3.47 0.01", "Ge 2.28 3.14 -0.93", "Ge -0.07 2.40 3.34", "Ge 1.71 -3.46 -1.56", "Ge 3.35 2.28 1.07", "Ge -3.38 -0.18 -2.48", "Ge -1.22 3.17 -2.79", "Ge -2.23 -1.01 3.66", "Ge -3.48 2.29 1.49"]}, "in_the_perfect_crystal": {"nearest_atoms": "4 Ge at 2.72 Å", "ang_off_its_site": 0.0, "host_atoms_that_moved_over_0.3_bonds": 0, "Lowdin_charge_e": 0.38, "moment_added_to_the_cell_muB": 0.0, "charge_correction_eV": 0.17, "atoms": ["Te 0.00 0.00 0.00", "Ge 1.28 -0.91 2.22", "Ge 1.28 -0.91 -2.22", "Ge 0.00 2.72 0.00", "Ge -2.56 -0.91 0.00", "Ge -0.03 0.02 -4.07", "Ge -0.03 0.02 4.07", "Ge 1.16 -3.35 2.01", "Ge 1.16 -3.35 -2.01", "Ge 3.55 0.02 -2.01", "Ge 3.55 0.02 2.01", "Ge -3.52 0.02 -2.06", "Ge -1.19 3.31 -2.06", "Ge -3.52 0.02 2.06", "Ge -1.19 3.31 2.06", "Ge -2.33 -3.35 0.00", "Ge 2.38 3.31 0.00"]}}, "notes_on_the_results": {"doubts": ["Our DFT code warned of gap_may_close in HSE06 and the dielectric-dependent r²SCAN hybrid."]}, "run_times": ["r²SCAN relaxation of the host alone in the dipole's cell, with a search for lower electronic states, in our DFT code (576 atoms): 397 s on 32 vCPUs (AMD EPYC).", "a search of a defect's sites and shapes, with the learned potential PET-MAD, 2 runs (576 atoms): 236 to 264 s each on 16 vCPUs (AMD EPYC, Intel Xeon).", "r²SCAN relaxation of the defect in the dipole's cell, with a search for lower electronic states, in our DFT code, 17 runs (576 atoms): 30 to 60 s each on one H100.", "relaxations with a learned potential, and not DFT, 8 runs (576 atoms): 2 to 11 s each on one shared H100.", "r²SCAN relaxation of the host after the guest has left, in the dipole's cell, with a search for lower electronic states, in our DFT code, 2 runs (576 atoms): 27 to 36 s each on one H100.", "HSE06 single point of the defect in the dipole's cell, with a search for lower electronic states, in our DFT code, 4 runs (576 atoms): 56 to 59 s each on one H100.", "HSE06 single point of the host alone in the dipole's cell, with a search for lower electronic states, in our DFT code (576 atoms): 48 s on one H200.", "r²SCAN relaxation of carriers that the clean core traps, in the dipole's cell, with a search for lower electronic states, in our DFT code, 2 runs (576 atoms): 408 to 462 s each on 32 vCPUs (AMD EPYC).", "dielectric-dependent r²SCAN hybrid single point of the defect in the dipole's cell, with a search for lower electronic states, in our DFT code (576 atoms): 71 s on one H100.", "dielectric-dependent r²SCAN hybrid single point of the host alone in the dipole's cell, with a search for lower electronic states, in our DFT code (576 atoms): 66 s on one H200.", "r²SCAN relaxation of the host alone in the perfect supercell, with a search for lower electronic states, in our DFT code (576 atoms): 359 s on 32 vCPUs (AMD EPYC).", "r²SCAN relaxation of the defect in the perfect supercell, with a search for lower electronic states, in our DFT code, 6 runs (576 atoms): 31 to 73 s each on one H100.", "HSE06 single point of the defect in the perfect supercell, with a search for lower electronic states, in our DFT code, 2 runs (576 atoms): 55 to 61 s each on one H100.", "HSE06 single point of the host alone in the perfect supercell, with a search for lower electronic states, in our DFT code (576 atoms): 46 s on one H200.", "dielectric-dependent r²SCAN hybrid single point of the defect in the perfect supercell, with a search for lower electronic states, in our DFT code (576 atoms): 70 s on one H100.", "dielectric-dependent r²SCAN hybrid single point of the host alone in the perfect supercell, with a search for lower electronic states, in our DFT code (576 atoms): 62 s on one H200."]}